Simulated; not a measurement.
{"formula": "NiFe2Se4", "space_group": "C2/m", "property": "relaxed structure and formation energy", "method": {"name": "r²SCAN", "program": "dft", "known_error": "On magnetic metals in our tests, it missed measured formation enthalpies by 0.08 eV per atom and volumes by 2% on average. Its competing phases and elements may have used any of our builds. Put on one zero, their energies agreed within 0.13 meV per atom in nine of ten, but about one magnetic run in fifty ended in another state."}, "notes": ["A learned potential took the relaxation's first steps, and DFT finished it. No distortion of lower symmetry was looked for, except any that an order of spins or orbitals brings, so the crystal may be unstable against one.", "The hull is built from a list of measured and predicted phases of these elements, in the same method. Most of those were relaxed by a learned potential and then loosely by DFT, which in a few left the potential's cell as it was.", "In our tests the cohesive energies of 22 transition metals missed by 0.4 eV per atom on average, and a compound carries its elements' errors in proportion.", "The states at the Fermi level are averaged over about 0.1 eV.", "A label such as Se1 counts that element's sites, in the structure's order.", "The formation energy is relative to ferromagnetic fcc Ni, ferromagnetic bcc Fe and trigonal Se.", "The relaxed crystal is itself among the listed phases, one from the Materials Project.", "A non-collinear magnetic order, of which none was calculated, may be lower.", "Without a U, r²SCAN can turn an insulating sulfide or selenide with moments into a metal, as r²SCAN did GaV₄S₈ in our tests, though most such metals had no gap in HSE06 either.", "r²SCAN can give a metal moments that are too large, or that the real one lacks, and can choose the wrong order."], "caution": "Some of these results are doubtful; see the notes after them.", "structure": {"cell": {"a": 12.761, "b": 3.584, "c": 6.346, "beta": 118.26}, "sites": [["Ni", "2a", 0, 0, 0], ["Fe", "4i", 0.2533, 0, 0.297], ["Se", "4i", 0.1098, 0, 0.4426], ["Se", "4i", 0.3659, 0, 0.0215]], "relaxed_in": "r²SCAN", "before_relaxation": {"source": "a calculated one from the Materials Cloud three-dimensional crystals database, as copied in the data set Massive Atomic Diversity", "space_group": "C2/m", "cell": {"a": 12.052, "b": 3.47, "c": 5.835, "beta": 117.29}, "sites": [["Ni", "2a", 0, 0, 0], ["Fe", "4i", 0.2588, 0, 0.3071], ["Se", "4i", 0.1119, 0, 0.4559], ["Se", "4i", 0.3573, 0, 0.0146]]}}, "values": {"formation_energy_eV_per_atom": -0.303, "energy_above_hull_meV_per_atom": 100, "cohesive_energy_eV_per_atom": 3.74, "band_gap_eV": 0.0, "states_at_fermi_level_per_eV_per_atom": 0.36, "unenhanced_sommerfeld_coefficient_mJ_per_K2_per_mol_of_atoms": 0.85, "density_g_per_cm3": 6.32, "volume_Å3_per_atom": 18.26, "magnetic_order": "antiferromagnetic", "kind_of_order_is_decided_in_this_method": true, "net_moment_μB_per_formula_unit": 0.0, "dimensions_of_bonding": 3, "is_polar": false, "nearest_neighbours_Å": {"Fe–Se": 2.41, "Ni–Se": 2.48}, "neighbours": {"Ni": "6 Se (2 at 2.48 and 4 at 2.53 Å) and 2 Fe at 2.87 Å [NiSe₆ octahedron]", "Fe": "6 Se at 2.41 to 2.74 Å and 1 Ni at 2.87 Å [FeSe₆ octahedron, uneven bonds, angles 78 to 100°]", "Se1": "3 Fe (1 at 2.41 and 2 at 2.50 Å) and 1 Ni at 2.48 Å", "Se2": "2 Ni at 2.53 Å and 3 Fe (2 at 2.59 and 1 at 2.74 Å)"}, "shortest_distances_of_other_pairs_Å": {"Fe–Fe": 3.17, "Ni–Ni": 3.58}, "lowest_mixture_of_other_formulas": [{"formula": "Fe4Se5", "space_group": "P4/n", "share_of_atoms": 0.643, "formation_energy_eV_per_atom": -0.429, "structure_is_from": "our own calculations"}, {"formula": "Ni3Se4", "space_group": "Fd-3m", "share_of_atoms": 0.25, "formation_energy_eV_per_atom": -0.368, "structure_is_from": "the Materials Project"}, {"formula": "NiSe2", "space_group": "Pa-3", "share_of_atoms": 0.107, "formation_energy_eV_per_atom": -0.325, "structure_is_from": "the Materials Project"}], "energy_above_that_mixture_meV_per_atom": 100}, "notes_on_the_results": {"notes": ["Through its 6 Se, Ni shares faces with 2 Fe, edges with 2 Ni, and corners with 12 Fe. Through its 6 Se, Fe shares a face with 1 Ni, edges with 6 Fe, and corners with 6 Ni.", "Another structure of this formula, one from the Materials Project in space group Cm, lies 16 meV per atom below the crystal. That structure has a formation energy of −0.319 eV per atom and 18.5 Å³ per atom, and is listed with 7 atoms in its primitive cell. On its own mesh of k-points, that structure's gap is zero in r²SCAN (a full calculation may find another magnetic order, and a gap that differs by about 1 eV).", "Against the structure on which the magnetic orders were first compared, the lowest one's relaxation strains the crystal by up to 2.0% and shifts atoms by up to 0.07 Å."]}, "run_times": {"relaxation_and_ground_state": ["r²SCAN single point (7 atoms, 96 k-points, spin-polarised): 2.6 min on 4 vCPUs (AMD EPYC).", "r²SCAN single point, 7 runs (spin-polarised, light settings): from 39 s (14 atoms, 240 k-points) to 16 min (28 atoms, 96 k-points) on 16 vCPUs (AMD EPYC), summing to 31 min.", "r²SCAN relaxation, 6 runs: from 10 s (7 atoms, 384 k-points, 7 steps) to 47 s (14 atoms, 180 k-points, spin-polarised, 9 steps) on 16 vCPUs (AMD EPYC), summing to 2.7 min.", "r²SCAN single point (7 atoms, 384 k-points, light settings): 14 s on 4 vCPUs (AMD EPYC).", "r²SCAN single point, 20 runs (spin-polarised): from 8 s (7 atoms, 432 k-points, light settings) to 30 s (7 atoms, 768 k-points) on 16 vCPUs (AMD EPYC), summing to 5.0 min.", "r²SCAN single point with band energies (14 atoms, 384 k-points, bands at 266 k-points, spin-polarised): 61 s on 16 vCPUs (AMD EPYC).", "Together these used 11 vCPU-hours."]}}